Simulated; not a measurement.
{"formula": "SrMg3Ir2", "space_group": "P6/mmm", "property": "Bader charges", "method": {"name": "r²SCAN, with Bader's analysis of the density", "program": "our DFT code", "known_error": "In our tests on over 100 crystals, our DFT code's and VASP's mean charges of an element differed by 0.01 e in the median, and by about 0.3 e at most, in perchlorates, where our DFT code's match a calculation with all the electrons."}, "notes": ["Sites are numbered by element in the order of the structure's list, and are given only where an element's atoms differ by 0.05 e or more.", "A Bader charge is not an oxidation state: in a salt it's usually smaller, and in an alloy it also counts how the atoms share the space.", "Our own script averages the atoms' charges, and gives any maximum of the density on a bond between two like atoms of a non-metal or metalloid to those atoms.", "Electrons between the atoms, as in an electride, count as an atom's unless the density has a maximum there.", "The values leave out spin–orbit coupling."], "values": {"mean_charges_e": {"Sr": 1.33, "Mg": 1.44, "Ir": -2.82}, "charges_of_unlike_sites_e": {"Sr1": 1.27, "Sr2": 1.36}, "mean_basin_volumes_Å3": {"Sr": 19.5, "Mg": 7.6, "Ir": 41.1}}, "structure": {"cell": {"a": 9.898, "c": 4.408}, "sites": [["Sr", "1a", 0, 0, 0], ["Sr", "2d", "1/3", "2/3", 0.5], ["Mg", "3f", 0.5, 0, 0], ["Mg", "6k", 0.2912, 0, 0.5], ["Ir", "6l", 0.1729, 0.3458, 0]], "relaxed_in": "r²SCAN", "starting_structure": "a calculated one from the Alexandria database"}, "ground_state": {"method": "r²SCAN", "program": "our DFT code", "energy_above_hull_meV_per_atom": 71, "magnetic_order": "none"}, "run_times": {"this_property": ["Our DFT code, r²SCAN single point with Bader charges (18 atoms, 275 k-points): 64 s on 4 vCPUs (Intel Xeon)."]}}